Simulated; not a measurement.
{"formula": "VMo2Si6", "space_group": "C222", "property": "Bader charges", "method": {"name": "r²SCAN, with Bader's analysis of the density", "program": "our DFT code", "known_error": "In our tests on over 100 crystals, our DFT code's and VASP's mean charges of an element differed by 0.01 e in the median, and by about 0.3 e at most, in perchlorates, where our DFT code's match a calculation with all the electrons."}, "notes": ["Sites are numbered by element in the order of the structure's list, and are given only where an element's atoms differ by 0.05 e or more.", "A Bader charge is not an oxidation state: in a salt it's usually smaller, and in an alloy it also counts how the atoms share the space.", "Our own script averages the atoms' charges, and gives any maximum of the density on a bond between two like atoms of a non-metal or metalloid to those atoms.", "Electrons between the atoms, as in an electride, count as an atom's unless the density has a maximum there."], "caution": "The crystal's structure or ground state is in some doubt; see the notes after the results.", "values": {"mean_charges_e": {"V": 0.9, "Mo": 0.19, "Si": -0.21}, "charges_of_unlike_sites_e": {"Si1": -0.26, "Si2": -0.19}, "mean_basin_volumes_Å3": {"V": 9.7, "Mo": 14.2, "Si": 13.2}}, "structure": {"cell": {"a": 4.579, "b": 7.955, "c": 6.448}, "sites": [["V", "2a", 0, 0, 0], ["Mo", "4k", 0.25, 0.25, 0.6662], ["Si", "4g", 0, 0.3389, 0], ["Si", "8l", 0.2473, 0.4194, 0.3286]], "relaxed_in": "r²SCAN", "starting_structure": "a calculated one from the Alexandria database"}, "ground_state": {"method": "r²SCAN", "program": "our DFT code", "energy_above_hull_meV_per_atom": 20, "magnetic_order": "antiferromagnetic", "kind_of_order_is_decided_in_this_method": false}, "notes_on_the_results": {"notes": ["The remaining notes are on the crystal's structure and ground state.", "The magnetic order is undecided, since the lowest states are too close to rank with confidence. Only some starts reach its moments, and DFT often gives such a metal moments that the real one lacks, so this one's may not be real."]}, "run_times": {"this_property": ["Our DFT code, r²SCAN single point with Bader charges (18 atoms, 384 k-points, spin-polarised): 1.7 min on 16 vCPUs (AMD EPYC)."]}}